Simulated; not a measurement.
{"formula": "Sm2Ti2O5S2", "space_group": "I4/mmm", "property": "the gap and the moments in a hybrid functional", "method": {"name": "a hybrid functional, starting from the crystal as relaxed in r²SCAN", "program": "dft", "settings": {"hybrid": "r2SCANh"}, "run_in": "r²SCANh", "as_run": ["The DFT code calculated the crystal as relaxed in r²SCAN, with no atom moved, in r²SCANh, which has 10% exact exchange at every range, with the rest of exchange and correlation from r²SCAN."], "in_general": "Bands and any moments are made self-consistent in the hybrid from the ground state's magnetic order, with atoms held and without spin–orbit coupling. The less a crystal screens, the more exact exchange it needs. In our tests against 125 nonmagnetic solids' measured gaps, HSE06 was mostly nearer where PBE0 gave under 5 eV, which averaged 0.5 too wide. PBE0 was nearer above. Beyond 6.5 eV both fell short. The DFT code gives the levels and the moments, and our own scripts find the band edges among them.", "caveats": ["The 4f electrons of Sm are held in the core, so these bands lack their levels, some of which may really lie inside a gap.", "Our PAW files hold the 4f electrons of Sm in the core, as those of a trivalent ion, so its 4f moments and levels are left out unless a method treats that shell by name."]}, "notes": ["The DFT code calculated the crystal as relaxed in r²SCAN, with no atom moved, in r²SCANh, which has 10% exact exchange at every range, with the rest of exchange and correlation from r²SCAN.", "The 4f electrons of Sm are held in the core, so these bands lack their levels, some of which may really lie inside a gap."], "values": {"band_gap_by_r²SCANh_in_eV": 1.84}, "structure": {"cell": {"a": 3.816, "c": 23.136}, "sites": [["Sm", "4e", 0, 0, 0.3344], ["Ti", "4e", 0, 0, 0.0776], ["O", "2a", 0, 0, 0], ["O", "8g", 0, 0.5, 0.0972], ["S", "4e", 0, 0, 0.2038]], "relaxed_in": "r²SCAN", "starting_structure": "a measured one from the Crystallography Open Database"}, "notes_on_the_results": {"notes": ["Band gap (r²SCANh): 1.84 eV, direct, at Γ. r²SCAN's own gap is 1.15 eV, and direct."]}, "run_times": {"this_calculation": ["r²SCANh single point with band energies (11 atoms, 147 k-points, bands at 1 k-point): 2.0 min on 16 vCPUs (Intel Xeon)."]}}